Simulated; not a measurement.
{"step": "CHCCHC* → CCHCC* + H*", "face": "Ir(100)", "about": "Part of a network of reactions for the thermal atomic layer deposition of Ir on itself. The slab was cut from the crystal at rev-vdW-DF2's lattice (a = 3.859 Å), and is 7.7 Å thick, with its lowest 60% of atoms held. In rev-vdW-DF2 its surface energy is 22% above that of the lowest face that was tried, (111). In rev-vdW-DF2's tests of this slab with Cl, CO and an adatom, a finer k-mesh than the energies' moved an energy of adsorption by up to 0.009 eV (0.5%), a wider cell (where the site was the same) by 0.02 eV (0.9%), and more held layers by 0.06 eV (3.3%), where the percentages are of those energies' mean size. This face is as it was cut. A real clean Ir(100) takes on a denser, nearly hexagonal top layer, which many adsorbates undo, and which wasn't calculated.", "method": "Plane-wave PAW DFT in our DFT code. rev-vdW-DF2 made the structures and vibrations, from starts that learned potentials proposed, and r²SCAN+rVV10, optB88-vdW and RPBE are single points on those structures. optB88-vdW is close kin to rev-vdW-DF2, so their agreement shows little, and RPBE has no dispersion, so it binds large fragments too weakly. A star marks what is adsorbed. Each fragment is alone in its cell on a clean face, where a film that grows is crowded and rough. Energies are electronic, with no zero-point energy unless they say so. The slab is Ir80, with its lowest 48 atoms held, in a cell of 1.19 nm² by 25 Å, with a dipole correction. Its k-mesh is 2×2 shifted for structures and 3×3 shifted for energies, which are extrapolated from a Gaussian smearing of 0.2 eV. Each energy had a search for lower electronic states. rev-vdW-DF2's also tested for a magnet, and the other methods have spin only where it found one. Wavenumbers are with the slab held still, so by the reduced mass the stretch of a bond to one of its atoms is too low, by up to about half where that atom is much the lighter. Reactants and products are each at their lowest found, and apart, from runs that aren't among those timed here. Atoms count as bonded within 1.22 times the sum of their covalent radii plus 0.1 Å, and hollows of different stacking aren't told apart.", "search": "The learned potential PET-MAD began 18 scans and 40 guesses with the bonds half made, and refined the lowest, which it also tried at 24 other places. Another learned potential climbed from 32 copies of the lowest tops. DFT tried 1 of the lowest paths, and a lower one may exist. Moves between sites and conformers are taken to be faster than the step. One calculator jumped between all these structures, which is the likely cause of any warning on its trajectory's energy.", "known_errors": ["Against 15 barriers of small molecules on Ru, Rh, Ir and NiAl, derived from measurements (three are those of functionals that match molecular beams, one of them RPBE), the mean absolute error was 0.41 eV (46% of the mean size) in rev-vdW-DF2, 0.50 (55%) in r²SCAN+rVV10, 0.35 (39%) in optB88-vdW and 0.16 (18%) in RPBE. On average rev-vdW-DF2 put the 7 from the gas 0.56 eV (77%) too low, the 5 splittings on the surface 0.29 eV (31%) too low and the 3 recombinations 0.28 eV (22%) too high. In rev-vdW-DF2, 29 differences between them of over 0.2 eV (0.87 on average) were 58% off, and 86% had the right sign. So rev-vdW-DF2 missed our pass mark (0.2 eV and 25%, with differences under 50% off and 85% right in sign). RPBE met it. Trends between faces are barely tested. No measured case had a halogen, a precursor or a large ligand, or was on Mo or a silicide.", "A random 162 steps were searched again on PET-MAD alone, about three times as hard and from another seed. In rev-vdW-DF2 its top was over 0.1 eV lower (about 14% of a typical barrier) in 24, and that much higher in 11. Only 10 of the lower ones were converged saddles that lead to the products, and those were at most 0.5 eV lower.", "As a test of the program alone, VASP made r²SCAN+rVV10 single points on the same structures for 1099 steps of smaller fragments without spin. Its barriers differed from our DFT code's by a mean 0.004 eV (0.6% of their mean size), and by at most 0.03."], "outcome": "The top is a saddle that was converged on DFT's forces, with a negative curvature along its mode. DFT relaxations from its two sides gave the structures before and after it. Those could stop at 0.05 eV/Å, so either may be a shelf and no true minimum.", "top_above_the_reactants_eV": {"rev-vdW-DF2": 1.05, "r²SCAN+rVV10": 1.02, "optB88-vdW": 1.09, "RPBE": 1.11, "range": "0.09 eV, 8% of their mean size (0.07 eV without RPBE)"}, "reaction_energy_eV": {"rev-vdW-DF2": 0.35, "r²SCAN+rVV10": 0.25, "optB88-vdW": 0.39, "RPBE": 0.42, "range": "0.17 eV, 48% of their mean size (0.14 eV without RPBE)", "signs": "agree"}, "rates": {"about": "By transition-state theory, at kT/h over the highest in free energy of the top and the two sides, with no tunnelling, diffusion or count of equivalent paths. Where two fragments meet, a constant is per site, and is to be multiplied by both coverages. The adsorbate's atoms vibrate harmonically on a rigid slab, with imaginary modes and those under 50 cm⁻¹ raised to that, which understates the entropy of what is loosely bound.", "°C": [200, 300, 400], "forward": {"rev-vdW-DF2_zero_point_change_to_the_top_eV": -0.14, "rev-vdW-DF2_prefactor_over_the_top_at_300_°C_per_s": "1.0e+13", "log10_rate_constant_per_s": {"rev-vdW-DF2": [3.3, 5.0, 6.3], "r²SCAN+rVV10": [3.5, 5.3, 6.5], "optB88-vdW": [2.9, 4.7, 6.0], "RPBE": [2.6, 4.5, 5.8], "range": [0.9, 0.8, 0.7], "range_without_RPBE": [0.6, 0.6, 0.5]}}, "backward": {"rev-vdW-DF2_zero_point_change_to_the_top_eV": -0.01, "rev-vdW-DF2_prefactor_over_the_top_at_300_°C_per_s": "8.3e+12", "log10_rate_constant_per_s": {"rev-vdW-DF2": [5.6, 6.9, 7.8], "r²SCAN+rVV10": [4.8, 6.2, 7.3], "optB88-vdW": [5.6, 6.9, 7.8], "RPBE": [5.7, 7.0, 7.9], "range": [0.9, 0.8, 0.6], "range_without_RPBE": [0.8, 0.7, 0.5]}}}, "in_rev-vdW-DF2": {"apart": {"CHCCHC*": "C to 3 Ir; C to 1 Ir; C to 2 Ir (×2)", "CCHCC*": "C to 2 Ir (×3); C to 1 Ir", "H*": "H to 2 Ir"}, "along_the_path": {"before": {"eV_against_the_top_on_the_structures_mesh": -1.03, "parting_C5–H6_Å": 1.1, "bonded": "C to 3 Ir; C to 1 Ir; C to 2 Ir (×2)"}, "top": {"eV_against_the_top_on_the_structures_mesh": 0.0, "parting_C5–H6_Å": 1.51, "bonded": "C to 2 Ir (×3); C to 1 Ir; H to 1 Ir"}, "after": {"eV_against_the_top_on_the_structures_mesh": -0.69, "parting_C5–H6_Å": 2.98, "bonded": "C to 2 Ir (×3); C to 1 Ir; H to 2 Ir"}}, "at_the_top": {"bonds_to_the_slab_Å": {"C1–Ir(s)": [1.96, 1.98], "C2–Ir(s)": [2.2], "C4–Ir(s)": [2.02, 2.2], "C5–Ir(s)": [1.98, 2.07], "H6–Ir(s)": [1.69]}, "own_bonds_Å": {"C1–C2": 1.47, "C2–H3": 1.09, "C2–C4": 1.44, "C4–C5": 1.42}, "bader_charge_e": -0.69, "bader_charges_e": {"C1": -0.3, "C2": -0.03, "H3": 0.1, "C4": -0.24, "C5": -0.24, "H6": 0.02}, "work_function_eV": {"clean": 5.81, "with_it": 5.35}, "d_band_centre_of_the_bonded_atoms_when_clean_eV": -2.02, "largest_move_of_a_slab_atom_Å": 0.19, "wavenumbers_cm-1": "881i 217 348 393 409 447 482 489 516 592 727 791 937 1077 1215 1350 1794 3050", "structure_Å": "C1 0.00 0.00 1.29; C2 -0.39 -1.24 1.98; H3 -1.05 -1.22 2.86; C4 0.30 -2.39 1.49; C5 0.19 -3.79 1.28; H6 -1.04 -4.49 1.83; Ir(s) 1.45 0.73 0.15; Ir(s) -1.28 0.86 0.09; Ir(s) -1.33 -1.89 0.10; Ir(s) 1.63 -1.97 0.02; Ir(s) 1.51 -4.69 0.11; Ir(s) -1.31 -4.69 0.18"}}, "run_times": ["a search for a fragment's poses with the learned potential PET-MAD (86 atoms): 682 s on 16 vCPUs (Intel Xeon).", "a search for a step's saddles with the learned potential PET-MAD (86 atoms): 471 s on 16 vCPUs (Intel Xeon).", "rev-vdW-DF2 search for a saddle and its ends in our DFT code, with the learned potential PET-MAD choosing the steps (86 atoms): 1,254 s on 16 vCPUs (Intel Xeon).", "rev-vdW-DF2 relaxation of a slab in our DFT code (80 atoms): 58 s on 16 vCPUs (Intel Xeon).", "rev-vdW-DF2 single point on a slab in our DFT code, with a search for lower electronic states, 3 runs (80 to 86 atoms): 29 to 860 s each on 16 vCPUs (AMD EPYC, Intel Xeon).", "r²SCAN+rVV10 single point on a slab in our DFT code, with a search for lower electronic states, 2 runs (80 to 86 atoms): 193 to 504 s each on 16 vCPUs (AMD EPYC, Intel Xeon).", "optB88-vdW single point on a slab in our DFT code, with a search for lower electronic states, 2 runs (80 to 86 atoms): 49 to 168 s each on 16 vCPUs (AMD EPYC, Intel Xeon).", "RPBE single point on a slab in our DFT code, with a search for lower electronic states, 2 runs (80 to 86 atoms): 56 to 163 s each on 16 vCPUs (AMD EPYC, Intel Xeon).", "searches for saddles and their ends with a learned potential, and not DFT (86 atoms): 9 s on one shared H100.", "rev-vdW-DF2 force constants of an adsorbate by finite differences in our DFT code (86 atoms): 1,416 s on 16 vCPUs (Intel Xeon)."]}